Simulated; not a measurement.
{"material": "amorphous Ga₁₄Se₆₄Te₂₂", "nominal_atomic_percent": {"Ga": 14.0, "Se": 64.0, "Te": 22.0}, "how_its_cells_were_made": "A learned potential (a NEP) cooled 6 melts of about 100 atoms (starting temperature 1200 K) at 0.7 K/ps, under 0.3 GPa, and another, PET-MAD, annealed them. VASP, in r²SCAN+rVV10 without spin, then relaxed each glass's atoms and volume at 0 K. The melts were cooled under a load, which was chosen to bring six trial glasses near their measured densities. So fast a quench leaves more disorder than a real glass has, and the composition may really crystallise or unmix.", "cell": "Number 2 of 6. One cell's values scatter about the glass's.", "atoms_in_the_cell": {"Ga": 14, "Se": 64, "Te": 22}, "structure": {"method": "A learned potential's quench, last relaxed in r²SCAN+rVV10 by our DFT code.", "cubic_cell_side_angstrom": 14.456, "positions_angstrom": {"Ga": [[11.61, 11.93, 4.36], [5.56, 1.23, 5.27], [4.38, 10.64, 1.95], [1.04, 11.08, 3.52], [3.16, 14.16, 3.09], [7.34, 14.26, 8.38], [3.39, 3.99, 3.68], [14.11, 8.24, 12.87], [12.71, 10.53, 1.0], [8.89, 13.99, 4.9], [2.95, 7.88, 4.07], [10.78, 7.49, 0.07], [1.58, 8.63, 0.73], [6.3, 13.65, 2.51]], "Se": [[3.47, 1.96, 12.59], [11.09, 0.9, 0.08], [11.22, 14.01, 5.38], [6.19, 8.82, 8.25], [4.02, 12.78, 8.81], [10.65, 4.22, 12.81], [8.27, 3.97, 10.57], [12.76, 1.19, 1.8], [10.99, 2.87, 8.69], [4.95, 4.79, 12.89], [4.33, 9.83, 4.24], [10.35, 11.11, 11.09], [0.87, 8.71, 3.06], [7.4, 2.43, 13.95], [13.43, 12.13, 2.74], [6.24, 12.15, 8.06], [10.38, 5.12, 0.53], [8.42, 0.2, 2.69], [13.31, 3.3, 8.5], [5.49, 6.1, 6.07], [2.45, 12.21, 1.85], [2.78, 2.44, 10.42], [3.64, 6.21, 9.77], [1.89, 11.38, 5.76], [7.13, 6.87, 9.23], [4.66, 0.91, 1.58], [0.78, 6.66, 14.18], [5.91, 10.79, 11.69], [7.81, 13.63, 12.9], [9.64, 13.96, 8.98], [12.59, 4.91, 2.72], [9.64, 11.6, 8.92], [4.09, 2.07, 6.98], [12.02, 13.49, 13.59], [4.18, 6.85, 11.97], [5.55, 2.67, 3.23], [12.18, 8.35, 1.83], [11.83, 7.68, 12.37], [9.29, 7.7, 6.7], [2.43, 7.2, 6.33], [14.43, 5.21, 4.21], [5.89, 1.01, 9.88], [7.71, 6.21, 2.9], [1.11, 13.57, 11.42], [6.37, 11.69, 1.25], [12.66, 11.54, 10.92], [3.56, 6.09, 2.58], [10.18, 4.75, 7.5], [0.19, 10.37, 13.99], [8.76, 8.77, 0.33], [0.36, 8.32, 6.48], [6.17, 5.66, 1.21], [3.11, 10.67, 9.11], [10.83, 11.58, 14.43], [14.19, 2.24, 6.6], [12.17, 10.13, 5.93], [4.93, 13.46, 4.63], [7.74, 1.17, 6.35], [1.66, 2.87, 2.46], [0.7, 8.4, 10.66], [13.89, 2.34, 12.4], [1.3, 0.99, 3.83], [3.22, 4.1, 6.11], [3.88, 9.01, 0.28]], "Te": [[6.36, 3.46, 9.01], [3.43, 10.17, 11.71], [13.63, 0.72, 10.46], [10.87, 8.34, 4.66], [9.47, 10.7, 3.32], [1.63, 4.72, 10.2], [13.14, 6.38, 6.11], [7.9, 11.58, 5.46], [13.4, 9.67, 9.34], [7.15, 8.11, 12.93], [1.73, 0.23, 13.52], [14.37, 12.39, 7.05], [6.85, 8.4, 5.78], [5.5, 13.32, 11.87], [9.1, 7.59, 10.67], [11.24, 6.67, 8.81], [12.97, 4.77, 12.0], [11.68, 2.63, 3.51], [7.5, 5.03, 13.39], [8.58, 1.44, 11.9], [1.1, 0.33, 7.64], [7.19, 4.62, 4.87]]}}, "density": {"method": "The volume that VASP's r²SCAN+rVV10 gave after the learned potential's quench.", "known_error": "It was about 4% under the measured density in 32 chalcogenide glasses and films.", "g_per_cm3": 4.86}, "thermal_conductivity": {"method": "Calculated by the harmonic theory of Allen and Feldman, in r²SCAN+rVV10 without spin, by our plane-wave PAW DFT code. That relaxed the cell's atoms again at its volume, to 0.003 eV/Å, and found its force constants by perturbation theory, at 420 eV and Γ. They were interpolated to 4×4×4 wavevectors. The long-ranged forces of the Born charges are left out in this cell, where the filled and empty levels at that k-point, which may be a defect's, lie within 0.5 eV, and the levels there are smeared by 0.05 eV. A mode's diffusivity sums its couplings to the others by the heat flux, and we gave that sum's delta function a Gaussian's standard deviation of 0.34 meV, which is four spacings of the lower half of the modes. The modes have Bose–Einstein statistics, and the structure is frozen at every temperature. Anharmonicity, the long free paths of sound waves, any electrons' heat and a film's interfaces are left out.", "known_error": "It usually reads low, and it failed its check on changes. For about 35 chalcogenide glasses and films at room temperature, it gave a median of about 0.75 of the measured value, and 0.6 to 1.15 for eight in ten. Most bulk selenides read about 0.7, as did Ge₂Sb₂Te₅, the best-measured film, while one laboratory's films and two Te-rich glasses mostly read high. It followed the changes among bulk Ge–Ga–Se glasses, but among like tellurides it did worse than assuming none. Other temperatures are unchecked, and many such glasses soften or crystallise below 600 K.", "cautions": ["Some of these results are doubtful; see the notes after them."], "at_300_k_w_per_m_k": 0.147, "along_x_y_and_z_at_300_k_w_per_m_k": [0.141, 0.176, 0.125], "by_temperature_w_per_m_k": {"100 K": 0.136, "150 K": 0.142, "200 K": 0.145, "250 K": 0.147, "300 K": 0.147, "400 K": 0.148, "500 K": 0.148, "600 K": 0.149}, "notes_on_the_results": {"cautions": ["In this cell, some interpolated modes away from Γ are imaginary, and are left out."]}}, "run_times": ["r²SCAN+rVV10 relaxation, perturbation theory and Allen–Feldman sums in our DFT code (100 atoms): 3,903 s on 16 vCPUs (AMD EPYC)."]}